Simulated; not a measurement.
{"formula": "MnPd2Te6", "space_group": "C2/m", "property": "plasma frequency and Fermi velocity", "method": {"name": "r²SCAN+rVV10", "program": "The DFT code and BoltzTraP2 26.3.1", "known_error": "In our tests on 28 metals, its plasma frequencies missed the measured ones by 13% in the median and were mostly too high, most of all in the magnets Fe and FeSn, at 1.7 and 2.6 times the measured."}, "notes": ["BoltzTraP2 interpolated the bands from 5121 irreducible k-points. The sums over the Fermi surface are at 300 K, without spin–orbit coupling. The plasma frequency is Drude's, unscreened. All electrons are taken to have one mean free path λ, which isn't calculated. Correlations that make electrons heavier are left out.", "These are the figures of the magnetic order that is given, and can change much with that order.", "The remaining notes are on the crystal's structure and ground state.", "r²SCAN+rVV10 can give a metal moments that are too large, or that the real one lacks, and can choose the wrong order."], "caution": "The crystal's structure or ground state is in some doubt; see the notes after the results.", "structure": {"cell": {"a": 12.014, "b": 3.979, "c": 11.079, "beta": 115}, "sites": [["Mn", "2a", 0, 0, 0], ["Pd", "4i", 0.3344, 0, 0.6681], ["Te", "4i", 0.0015, 0, 0.7567], ["Te", "4i", 0.3302, 0, 0.9093], ["Te", "4i", 0.3306, 0, 0.4252]], "relaxed_in": "r²SCAN+rVV10", "starting_structure": "a calculated one from the Alexandria database"}, "values": {"plasma_frequency_eV": 3.13, "rms_fermi_velocity_1e5_m_per_s": 5.07, "resistivity_times_mean_free_path_1e-16_ohm_m2": 27.1, "lowest_plasma_frequency_eV": 2.7, "highest_plasma_frequency_eV": 3.33, "resistivity_times_mean_free_path_along_best_axis_1e-16_ohm_m2": 24.2, "resistivity_times_mean_free_path_along_worst_axis_1e-16_ohm_m2": 34.7, "spin_polarisation_of_current_percent": 52}, "ground_state": {"method": "r²SCAN+rVV10", "program": "dft", "energy_above_hull_meV_per_atom": 55, "magnetic_order": "ferromagnetic", "kind_of_order_is_decided_in_this_method": false}, "notes_on_the_results": {"notes": ["The plasma frequency is 3.33 eV along b, 3.32 normal to the bc plane and 2.70 along c, with a root mean square of 3.13.", "The resistivity times λ is 24.2 × 10⁻¹⁶ Ω m² at 3° from the normal to the bc plane, 24.6 along b and 34.7 at 3° from c, with a harmonic mean of 27.1.", "The mean plasma frequency is 2.73 eV for the majority spin and 1.53 eV for the minority spin, which add in squares. In these sums the two spins have 0.28 and 0.11 states per eV and atom, with root-mean-square velocities of 5.18 and 4.75 × 10⁵ m/s. With one relaxation time, the current's spin polarisation is 52%, in favour of the majority spin.", "The remaining notes are on the crystal's structure and ground state.", "The magnetic order is undecided, since the lowest states are too close to rank with confidence."]}, "run_times": {"this_property": ["r²SCAN+rVV10 single point with band energies, 20 runs (9 atoms, 600 k-points, spin-polarised): from 42 s (bands at 112 k-points) to 90 s (bands at 320 k-points) on 16 vCPUs, summing to 19 min.", "BoltzTraP2, band interpolation and Boltzmann transport, 4 runs (9 atoms, 13 bands): from 6 s (713 irreducible k-points) to 26 s (2,018 irreducible k-points) on 4 vCPUs (AMD EPYC), summing to 51 s.", "BoltzTraP2, band interpolation and Boltzmann transport (9 atoms, 13 bands, 5,121 irreducible k-points): 1.9 min on 32 vCPUs (AMD EPYC).", "Together these used 6.1 vCPU-hours."]}}